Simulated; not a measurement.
{"conductor": "Cu (fcc)", "boundary": "Σ5 (310)[001] symmetric tilt boundary", "disorientation_deg": 36.9, "guest": "O", "series": ["The resistance that guests add to the Σ5 (310)[001] symmetric tilt boundary of Cu (fcc)", "The resistance that O adds to conductors' grain boundaries"], "method": "Landauer transmission at zero bias between two semi-infinite perfect crystals, from plane-wave PAW DFT in our DFT code, in r²SCAN, PBEsol and LAK (the meta-GGA of Lebeda, Aschebrock and Kümmel), all on one structure. The junction's potential comes from a slab of 85 atoms, with about 15 Å or more of each crystal, k-points that span 38 Å or more, a Gaussian smearing of 0.1 eV and no search for lower electronic states. The program then solved that slab again with Fermi–Dirac occupations at 300 K, on k-points that it chose for an error of 1% in the resistance (308 inequivalent ones in r²SCAN, where the table of runs counts the first run's). Each crystal's potential comes from a bulk run of its own. The plane waves fade out smoothly around 540 eV in r²SCAN, 510 eV in PBEsol and 570 eV in LAK. The conductance per area, G, is averaged over the electrons' energies at 300 K, with the atoms at rest, and is summed over 512 inequivalent k-points in r²SCAN, which the program refined. With G₁ and G₂ the perfect crystals' ballistic conductances, the specific resistance is 1/G − (1/G₁ + 1/G₂)/2, a formula that takes the arriving electrons' directions to be randomised. 1 fΩ m² is 10⁻¹⁵ Ω m². Those sizes and methods are of the cell with 4.95 guests per nm². The clean boundary has the same cutoffs, in its own repeat.", "structure_found_by": "The clean boundary is flat, ordered and at 0 K. 1,189 trials on interatomic potentials, ranked by the learned potential PET-MAD, proposed its forms. r²SCAN relaxed the best in a periodic bicrystal, whose boundaries are about 12 Å apart, and this is the lowest that ended soundly, or the simplest that ties with it. It was then set between two perfect crystals at r²SCAN's lattice, which were held at the offset of that bicrystal's grains, and r²SCAN relaxed the 17 Å between them again, in a slab with about 7 Å or more of each. At 1.24 guests per nm², a learned potential proposed the guest's sites, r²SCAN relaxed 6 of them, and the lowest sound one was taken. Each denser cell starts from that site in a smaller repeat, with no new search, so it needn't be the lowest form at its coverage, and whether it would form wasn't calculated. Every cell was relaxed as a bicrystal with guests at one of its two boundaries, whose grains could part and slide, and then between perfect crystals as the clean one was. The guests are an ordered array, and not a random one. The dilute guest had no moment over 0.1 μB, so no cell has spin.", "tests": "On 15 ordered grain boundaries in 11 conductors, 25 Å of each crystal in the slab changed the resistance by at most 0.5%. Relaxing a region about 10 Å thicker around each of those boundaries changed its resistance by at most 2%. As a second code, SIESTA with TBtrans repeated 200 of our smaller ordered boundaries in PBEsol, on the same structures and by the same formula. Of those, 95 had a guest, and 183 were drawn at random. It gave no result on 2 more. Our DFT code's whole resistance differed from SIESTA's by a median 1.3%, and by at most 20%. In seven null tests, in which the guest was the host's own atom in a shaken supercell, the resistance came within 1.5% of the clean boundary's, and our margin for a real change is twice that. Without the refined run, what the guests add in the main method moved by a median 0.2% of the clean boundary's resistance, and by at most 3%, in 51 cells of 19 cases. A null test at copper's coherent twin was then 3.6% off, so without that run the margin is 7% at a boundary that reflects under a tenth.", "lab_check": "We found no usable measurement of what a known amount of an impurity adds to a boundary's resistance. On elemental metals' clean boundaries this method missed its lab check, as in earlier studies, since real polycrystals resisted up to several times as much.", "the_dilute_site": {"about": "In r²SCAN, PBEsol and RPBE, on r²SCAN's structures, scaled to each method's lattice, at a fixed length and at 0 K. A negative energy favours the boundary over the guest's lowest site in the bulk. In 20 tests, twice the area moved such an energy by about 0.04 eV on average (3 to 6% of the mean size), and by 0.2 eV at most. The lab check above isn't of these energies.", "sort": "an added atom", "distance_from_the_boundary's_plane_A": 0.2, "segregation_energy_eV": {"r²SCAN": -1.06, "PBEsol": -1.04, "RPBE": -0.88}}, "by_coverage": [{"guests_per_nm2": 1.24, "guests'_spacing_along_their_rows_and_between_those_A": [9.1, 8.8], "results": {"r²SCAN": {"specific_resistance_fOhm_m2": 0.307, "conductance_per_fOhm_m2": 0.8468, "perfect_crystal's_ballistic_conductance_per_fOhm_m2": 1.14, "percent_of_channels_reflected": 26.0, "program's_estimate_of_the_k_sum's_error_in_the_conductance_percent": 0.7}, "PBEsol": {"specific_resistance_fOhm_m2": 0.303, "conductance_per_fOhm_m2": 0.8517, "perfect_crystal's_ballistic_conductance_per_fOhm_m2": 1.15, "percent_of_channels_reflected": 25.8, "program's_estimate_of_the_k_sum's_error_in_the_conductance_percent": 0.7}, "LAK": {"specific_resistance_fOhm_m2": 0.313, "conductance_per_fOhm_m2": 0.8414, "perfect_crystal's_ballistic_conductance_per_fOhm_m2": 1.14, "percent_of_channels_reflected": 26.3, "program's_estimate_of_the_k_sum's_error_in_the_conductance_percent": 0.6}}, "clean_boundary's_specific_resistance_fOhm_m2": {"r²SCAN": 0.153, "PBEsol": 0.152, "LAK": 0.157}, "added_resistance_fOhm_m2": {"r²SCAN": 0.154, "PBEsol": 0.151, "LAK": 0.155}, "added_as_percent_of_the_clean": {"r²SCAN": 101, "PBEsol": 100, "LAK": 99}, "agreement": "All 3 methods with a value have it raise the resistance, by 99% to 101%.", "in_r²SCAN": {"guest's_neighbours_within_1.25_times_its_shortest_bonds_A": {"Cu": [1.95, 2.03, 2.06, 2.06, 2.06, 2.14]}, "widening_over_the_clean_boundary_A": 0.11, "grains'_slide_from_the_start_A": 0.02, "largest_change_in_a_distance_under_3.5_A_from_the_start_A": 0.04, "guest's_Bader_charge_e": -1.16}}, {"guests_per_nm2": 2.47, "guests'_spacing_along_their_rows_and_between_those_A": [6.7, 6.1], "results": {"r²SCAN": {"specific_resistance_fOhm_m2": 0.478, "conductance_per_fOhm_m2": 0.7397, "perfect_crystal's_ballistic_conductance_per_fOhm_m2": 1.15, "percent_of_channels_reflected": 35.4, "program's_estimate_of_the_k_sum's_error_in_the_conductance_percent": 0.4}, "PBEsol": {"specific_resistance_fOhm_m2": 0.466, "conductance_per_fOhm_m2": 0.7474, "perfect_crystal's_ballistic_conductance_per_fOhm_m2": 1.15, "percent_of_channels_reflected": 34.8, "program's_estimate_of_the_k_sum's_error_in_the_conductance_percent": 0.4}, "LAK": {"specific_resistance_fOhm_m2": 0.486, "conductance_per_fOhm_m2": 0.7344, "perfect_crystal's_ballistic_conductance_per_fOhm_m2": 1.14, "percent_of_channels_reflected": 35.7, "program's_estimate_of_the_k_sum's_error_in_the_conductance_percent": 0.5}}, "clean_boundary's_specific_resistance_fOhm_m2": {"r²SCAN": 0.153, "PBEsol": 0.152, "LAK": 0.157}, "added_resistance_fOhm_m2": {"r²SCAN": 0.325, "PBEsol": 0.314, "LAK": 0.329}, "added_as_percent_of_the_clean": {"r²SCAN": 212, "PBEsol": 207, "LAK": 209}, "agreement": "All 3 methods with a value have it raise the resistance, by 207% to 212%.", "in_r²SCAN": {"guest's_neighbours_within_1.25_times_its_shortest_bonds_A": {"Cu": [1.94, 2.02, 2.03, 2.07, 2.07, 2.16]}, "widening_over_the_clean_boundary_A": 0.2, "grains'_slide_from_the_start_A": 0.08, "largest_change_in_a_distance_under_3.5_A_from_the_start_A": 0.52, "guest's_Bader_charge_e": -1.16}}, {"guests_per_nm2": 4.95, "guests'_spacing_along_their_rows_and_between_those_A": [3.6, 5.6], "results": {"r²SCAN": {"specific_resistance_fOhm_m2": 0.919, "conductance_per_fOhm_m2": 0.5577, "perfect_crystal's_ballistic_conductance_per_fOhm_m2": 1.14, "percent_of_channels_reflected": 51.3, "program's_estimate_of_the_k_sum's_error_in_the_conductance_percent": 0.5}, "PBEsol": {"specific_resistance_fOhm_m2": 0.868, "conductance_per_fOhm_m2": 0.5747, "perfect_crystal's_ballistic_conductance_per_fOhm_m2": 1.15, "percent_of_channels_reflected": 49.9, "program's_estimate_of_the_k_sum's_error_in_the_conductance_percent": 0.5}, "LAK": {"specific_resistance_fOhm_m2": 0.95, "conductance_per_fOhm_m2": 0.5473, "perfect_crystal's_ballistic_conductance_per_fOhm_m2": 1.14, "percent_of_channels_reflected": 52.0, "program's_estimate_of_the_k_sum's_error_in_the_conductance_percent": 0.6}}, "clean_boundary's_specific_resistance_fOhm_m2": {"r²SCAN": 0.153, "PBEsol": 0.152, "LAK": 0.157}, "added_resistance_fOhm_m2": {"r²SCAN": 0.766, "PBEsol": 0.717, "LAK": 0.793}, "added_as_percent_of_the_clean": {"r²SCAN": 500, "PBEsol": 473, "LAK": 504}, "agreement": "All 3 methods with a value have it raise the resistance, by 473% to 504%.", "in_r²SCAN": {"guest's_neighbours_within_1.25_times_its_shortest_bonds_A": {"Cu": [1.93, 2.07, 2.07, 2.08, 2.08, 2.11]}, "widening_over_the_clean_boundary_A": 0.5, "grains'_slide_from_the_start_A": 0.31, "largest_change_in_a_distance_under_3.5_A_from_the_start_A": 0.37, "guest's_Bader_charge_e": -1.13}}], "the_boundary": {"about": "In r²SCAN, for the clean boundary in the periodic bicrystal. A bond joins atoms within 3.05 Å. An atom is disturbed if its neighbours lie, as a root mean square, over a tenth of the shortest bond from their places in either grain.", "lattice_constants_A": [3.576, 3.576, 3.576], "energy_J_m2": 0.972, "excess_volume_A3_per_A2": 0.33, "repeat's_area_A2": 20.2, "the_boundary's_plane_is": "a mirror", "disturbed_atoms_per_nm2": 29.7, "net_bonds_missing_per_nm2": 14.8, "shortest_distances_A": {"bicrystal": {"Cu–Cu": 2.29}, "bulk": {"Cu–Cu": 2.53}}}, "structure_at_4.95_guests_per_nm2": {"guest's_place_among_the_atoms_between_counted_from_0": 16, "repeat_in_the_plane_A": [[3.5757, 0.0, 0.0], [0.0, 5.6536, 0.0]], "lower_crystal": {"fills_the_heights_below_A": 2.989, "vectors_A": [[-3.5757, 0.0, 0.0], [0.0, -5.6536, 0.0], [1.7878, -1.6961, 0.5654]], "atoms_A": [["Cu", 0.894, 0.861, 5.533]]}, "atoms_between_A": [["Cu", 0.894, 1.993, 3.269], ["Cu", 2.682, 0.294, 3.835], ["Cu", 0.894, 4.252, 4.405], ["Cu", 2.682, 2.557, 4.967], ["Cu", 0.894, 0.862, 5.527], ["Cu", 2.682, 4.819, 6.104], ["Cu", 0.894, 3.123, 6.664], ["Cu", 2.682, 1.429, 7.22], ["Cu", 0.894, 5.385, 7.792], ["Cu", 2.682, 3.685, 8.369], ["Cu", 0.894, 1.991, 8.928], ["Cu", 2.682, 0.292, 9.467], ["Cu", 0.894, 4.266, 10.087], ["Cu", 2.682, 2.635, 10.602], ["Cu", 0.894, 0.859, 11.181], ["Cu", 2.682, 4.83, 11.79], ["O", 2.681, 1.255, 12.152], ["Cu", 2.681, 2.89, 13.178], ["Cu", 0.894, 4.541, 13.566], ["Cu", 2.681, 0.581, 14.122], ["Cu", 0.894, 2.301, 14.799], ["Cu", 2.681, 4.035, 15.306], ["Cu", 0.894, 0.043, 15.852], ["Cu", 2.681, 1.729, 16.42], ["Cu", 0.894, 3.442, 17.019], ["Cu", 2.681, 5.133, 17.574], ["Cu", 0.894, 1.165, 18.133], ["Cu", 2.681, 2.858, 18.69], ["Cu", 0.894, 4.559, 19.267], ["Cu", 2.681, 0.605, 19.831], ["Cu", 0.894, 2.3, 20.394]], "upper_crystal": {"fills_the_heights_above_A": 20.674, "vectors_A": [[3.5757, 0.0, 0.0], [0.0, 5.6536, 0.0], [-1.7878, 1.6961, 0.5654]], "atoms_A": [["Cu", 2.681, 5.124, 17.564]]}}, "run_times": ["r²SCAN relaxation between two leads, in our DFT code, 4 runs (54 to 217 atoms): 11 to 39 s each on one H200.", "r²SCAN relaxation of a bicrystal and its third vector, in our DFT code, 4 runs (80 to 161 atoms): 10 to 22 s each on one H200.", "r²SCAN transmission in our DFT code, 4 runs (84 to 337 atoms): 102 to 5,551 s each on one H200.", "PBEsol transmission in our DFT code, 4 runs (84 to 337 atoms): 94 to 4,714 s each on one H200.", "LAK transmission in our DFT code, 4 runs (84 to 337 atoms): 112 to 5,148 s each on one H200.", "r²SCAN relaxation of a bicrystal and its third vector, in our DFT code, 2 runs (40 to 41 atoms): 18 to 52 s each on 16 vCPUs (AMD EPYC)."]}